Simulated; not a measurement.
{"formula": "LiAgRhCl6", "space_group": "P-31c", "property": "band gap", "method": {"name": "HSE06, without phonons or spin–orbit coupling", "program": "The DFT code, with its own PAW data", "known_error": "In our one test on a magnet of a 4d or 5d metal HSE06's gap was about 2 eV wider than the measured one, and in 44 magnetic insulators of 3d metals it missed by 0.7 eV on average."}, "notes": ["An atomic sphere holds only a third to three quarters of a 4d or 5d ion's spin.", "The remaining notes are on the crystal's structure and ground state.", "Without a U, r²SCAN can turn an insulating oxide or halide with moments into a metal.", "r²SCAN can give a metal moments that are too large, or that the real one lacks, and can choose the wrong order."], "caution": "The crystal's structure or ground state is in some doubt; see the notes after the results.", "structure": {"cell": {"a": 6.198, "c": 11.417}, "sites": [["Li", "2c", "1/3", "2/3", 0.25], ["Ag", "2b", 0, 0, 0], ["Rh", "2d", "2/3", "1/3", 0.25], ["Cl", "12i", 0.0196, 0.3666, 0.6313]], "relaxed_in": "r²SCAN", "starting_structure": "a calculated one from the Alexandria database"}, "values": {"band_gap_eV": 0.36, "gap_type": null, "least_direct_gap_eV": null, "sizes_of_the_largest_moments_within_atomic_spheres_μB": {"Rh": 0.56}}, "ground_state": {"method": "r²SCAN", "program": "dft", "energy_above_hull_meV_per_atom": 36, "band_gap_eV": 0.0, "magnetic_order": "ferromagnetic"}, "notes_on_the_results": {"notes": ["By itself the majority spin has a gap of 2.50 eV, and the minority spin one of 0.36.", "The band edges were sought over the whole zone, but the least direct gap wasn't.", "HSE06's state is the lowest that the DFT code found in a search among other orbitals, spin states and valences, in the ground state's cell and magnetic order.", "It lies 5.6 meV per atom below the state that HSE06 reaches without a search, which has no gap.", "Its electrons have less symmetry than the structure, which wasn't relaxed in that state.", "A distortion would probably widen the gap.", "The search can miss a lower state, and doesn't try orders of the charges or orbitals that need a larger cell.", "The gap is from a k-mesh of 48 points, and changes by under 1% on one of 144.", "The remaining notes are on the crystal's structure and ground state.", "The Ag and Rh ions lie on a symmetry axis and, by a rough count from the net moment, may have their d level partly filled. Uniform strains that split it led to no clearly lower state, but no run started from a Jahn–Teller distortion that alternates from ion to ion. So r²SCAN could have missed a gap that needs such a distortion, or an order of the orbitals or charges.", "The ground state leaves out spin–orbit coupling, which is strong on Rh, and can change or remove the moments, and with them the order and any gap."]}, "run_times": {"this_property": ["HSE06 single point (18 atoms, 48 k-points, spin-polarised): 26 s on 16 vCPUs (Intel Xeon).", "HSE06 search for a lower state of the electrons (18 atoms, 48 k-points, spin-polarised): 16 min on 16 vCPUs (Intel Xeon).", "HSE06 single point with a search for the band edges (18 atoms, 48 k-points, spin-polarised): 45 s on 16 vCPUs (Intel Xeon).", "HSE06 single point with a search for the band edges, on a denser k-mesh (18 atoms, 144 k-points, spin-polarised): 3.3 min on 16 vCPUs (Intel Xeon).", "Together these used 5.4 vCPU-hours."]}}